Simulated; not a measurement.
{"formula": "Pd4Cu3Si", "space_group": "I4/mmm", "property": "orbital make-up of the electronic states", "method": {"name": "r²SCAN, with Löwdin's projections of the states", "program": "our DFT code", "known_error": "In our tests on 61 crystals, our DFT code and VASP agreed within 0.05 eV on a centre and 1 point on a share nine times in ten, but another choice of orbitals often changes a share by 10 to 60% of itself, and typically moves a centre by 0.1 eV, or by 0.3 for an early metal's d and 0.7 for a metal's p."}, "notes": ["Our DFT code projects the states on free atoms' orbitals, made orthogonal by Löwdin's method, and our own script averages over energy, so counts and shares are approximate.", "A shell's centre is the mean energy of the middle 80% of its filled states, over all its element's atoms, and its marks are the means around their 10% and 90% points. Its count includes its share of the bonds, so a formally empty shell has one too.", "Energies are from the Fermi level, and states are counted down to −12 eV, or −17 for Si 3p. A shell may have gaps between its marks, so its centre is a mean and needn't be a level. Weight in a distant band can pull a mark far out, and the centre too.", "Densities of states are of both spins, and are converged to about 5%, except beside narrow peaks and in dips. Those at the Fermi level are averaged over about 0.1 eV, so beside a steep edge they take in its tail.", "The rest of the states lies in shells that aren't named, such as most elements' outer s, or in no orbital, as between the atoms. Most metals' empty p shells aren't projected on, so their neighbours' counts and shares take in part of that weight."], "values": {"filled_shells": {"Pd 4d": {"electrons_per_atom": 9.4, "centre_eV": -3.5, "lower_mark_eV": -5.5, "upper_mark_eV": -1.4}, "Cu 3d": {"electrons_per_atom": 9.8, "centre_eV": -2.46, "lower_mark_eV": -4.3, "upper_mark_eV": -1.4}, "Si 3p": {"electrons_per_atom": 2.8, "centre_eV": -4.77, "lower_mark_eV": -6.8, "upper_mark_eV": -0.9}}, "states_at_the_fermi_level_per_eV_per_atom": 0.3, "mean_states_per_eV_per_atom_in_ranges_from_the_fermi_level": {"−1.5 to 0 eV": 0.8, "−0.3 to 0 eV": 0.34, "0 to 0.3 eV": 0.32, "0 to 1.5 eV": 0.32}, "shares_at_the_fermi_level_percent": {"Pd 4d": 38, "Si 3p": 20, "Cu 3d": 15, "the rest": 28}, "states_at_the_fermi_level_per_eV_per_atom_of_its_element": {"Pd 4d": 0.22, "Cu 3d": 0.11, "Si 3p": 0.46}}, "structure": {"cell": {"a": 4.254, "c": 11.627}, "sites": [["Pd", "8g", 0, 0.5, 0.1209], ["Cu", "2a", 0, 0, 0], ["Cu", "4e", 0, 0, 0.2484], ["Si", "2b", 0, 0, 0.5]], "relaxed_in": "r²SCAN", "starting_structure": "a calculated one from the Alexandria database"}, "ground_state": {"method": "r²SCAN", "program": "our DFT code", "energy_above_hull_meV_per_atom": 31, "magnetic_order": "none"}, "notes_on_the_results": {"notes": ["Within 1.5 eV of the Fermi level the density of states, per eV and atom and averaged over about 0.1 eV, is highest (2.21) at the lower end of that range. Within 1.5 eV of the Fermi level it is lowest (0.23) at −0.70 eV."]}, "run_times": {"this_property": ["Our DFT code, r²SCAN single point with density of states (8 atoms, 9×9×9 k-mesh, 17×17×17 k-mesh for the density of states): 20 s on 16 vCPUs (AMD EPYC)."]}}